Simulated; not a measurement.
{"formula": "TiFeRuSi", "space_group": "F-43m", "property": "point defect", "of": {"defect": "Ge on Si's site"}, "method": {"name": "r²SCAN supercell at one k-point, searched from several starting structures in PBEsol, corrected for its size, and set against HSE06's band edges", "program": "VASP 6.6.1, with our DFT code for the band edges and the permittivity, and pydefect 0.10.1 for the correction"}, "notes": ["An electron that might trap itself beside it wasn't sought. Only the nearest neighbours are listed, so longer bonds may be left out. HSE06 may make the gap of a non-magnetic compound of Fe far too wide, as it does pyrite's by over 1 eV, so levels may lie nearer one edge or both than is given. The edges' error also passes into the formation energies of charged states, and of those with a shallow or localised carrier.", "The remaining notes are on the crystal's structure and ground state.", "r²SCAN puts the magnetic metals Cr, Fe and Co too low in energy beside many of their compounds, so one that has been made can seem unstable, most of all where that element is among its competing phases.", "In an intermetallic compound, boride, carbide or silicide of a transition metal, the gap in r²SCAN can be too wide as well as too narrow."], "caution": "Some of these results are doubtful; see the notes after them.", "values": {"host_band_gap_eV": 1.37, "stable_charges": [0], "transition_levels": [], "formation_energy_with_fermi_level_at_valence_band_top_eV": {"0": 0.35}, "formation_energy_with_fermi_level_in_mid_gap_eV": 0.35, "growth_for_these_energies": {"favours_the_defect": "most", "chemical_potentials_from_elements_at_0_K_eV": {"Ge": -0.55, "Si": -1.11}, "in_equilibrium_with": ["the phases into which the crystal would decompose, in its place", "elemental Fe", "solid Fe₂TiSi from the Materials Project", "solid TiFeGe from our own calculations"]}}, "structure": {"cell": {"a": 5.821}, "sites": [["Ti", "4a", 0, 0, 0], ["Fe", "4c", 0.25, 0.25, 0.25], ["Ru", "4d", 0.75, 0.75, 0.75], ["Si", "4b", 0.5, 0.5, 0.5]], "relaxed_in": "r²SCAN", "starting_structure": "a calculated one from the Open Quantum Materials Database"}, "ground_state": {"method": "r²SCAN", "program": "our DFT code", "energy_above_hull_meV_per_atom": 39, "magnetic_order": "none"}, "notes_on_the_results": {"notes": ["Charges from +2 to −2 were calculated, in a supercell of 64 atoms whose images lie 10.1 Å apart. There, at one mean-value k-point, away from Γ, VASP relaxed 13 defect structures with PBEsol, and then, with r²SCAN, the best at each charge that the defect held. A relaxation stops, often at its first step in the second functional, once it is predicted to gain under 4 meV more in the first or 8 meV in the second, and that gain is counted. One that runs out of steps may have up to 50 meV left. The size correction (after Kumagai and Oba) uses a static permittivity of 52.", "Aligned by the mean electrostatic potential, HSE06's valence-band top lies 0.40 eV below r²SCAN's, and its conduction-band bottom 0.37 eV above r²SCAN's, whose gap is 0.61 eV with the supercell's settings. Unless it is said below, a deep level stays put while those edges move, so its depth changes by that edge's shift.", "The defect is neutral at every Fermi level, with no level in the gap.", "At a charge of 0, it has 4 Fe at 2.54 Å, 4 Ru at 2.55 Å and 6 Ti at 2.92 Å, where Si had 4 Fe at 2.52 Å, 4 Ru at 2.52 Å and 6 Ti at 2.91 Å.", "These energies put the crystal 39 meV per atom above its competing phases of other formulas, so it is taken as level with them, which narrows the chemical potentials' range or fixes them."], "on_the_method": {"known_error": "This sort of defect wasn't checked systematically, but donors' levels deeper than 0.1 eV were 0.4 eV from measured ones on average, and anion vacancies' 0.6 eV; formation energies were 0.5 eV off for Schottky and Frenkel pairs, nearly all in halides, and a like calculation of neutral oxygen vacancies was 0.8 eV off."}}, "run_times": {"this_property": ["Our DFT code, r²SCAN single point (4 atoms, 6×6×6 k-mesh): 5 s on 4 vCPUs (AMD EPYC).", "Our DFT code, HSE06 single point with band energies (4 atoms, 7×7×7 k-mesh, bands at 2 k-points): 20 s on 16 vCPUs (AMD EPYC).", "Our DFT code, r²SCAN single point with band energies (4 atoms, 7×7×7 k-mesh, bands at 4 k-points): 5 s on 4 vCPUs (AMD EPYC).", "Our DFT code, r²SCAN DFPT Γ-point phonons, permittivity and Born charges with their ground state (4 atoms, 9×9×9 k-mesh, further k-points of its own for the field's response): 31 s on 4 vCPUs (AMD EPYC).", "pydefect, finite-size charge corrections, 11 runs: 2 to 3 s each on 4 vCPUs, summing to 28 s.", "Its runs, timed or not, include those on the perfect crystal, and any on an element, but not those behind its hull of competing phases."]}}